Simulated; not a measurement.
{"formula": "Ba2Mg6Ag3", "space_group": "P-62m", "property": "relaxed structure and formation energy", "method": {"name": "r²SCAN", "program": "dft", "known_error": "On alloys and other crystals with few anions or none in our tests, it missed measured formation enthalpies by 0.05 eV per atom and volumes by 1.5% on average. Its competing phases and elements may have used any of our builds. Put on one zero, their energies agreed within 0.13 meV per atom in nine of ten, but about one magnetic run in fifty ended in another state."}, "notes": ["A learned potential took the relaxation's first steps, and DFT finished it. No distortion of lower symmetry was looked for, except any that an order of spins or orbitals brings, so the crystal may be unstable against one.", "The hull is built from a list of measured and predicted phases of these elements, in the same method. Most of those were relaxed by a learned potential and then loosely by DFT, which in a few left the potential's cell as it was.", "In our tests the cohesive energies of 22 transition metals missed by 0.4 eV per atom on average, and a compound carries its elements' errors in proportion.", "The states at the Fermi level are averaged over about 0.1 eV.", "A label such as Mg1 counts that element's sites, in the structure's order.", "The formation energy is relative to bcc Ba, hcp Mg and fcc Ag.", "Our list of phases has no other structure of this formula, so none was compared."], "structure": {"cell": {"a": 8.687, "c": 4.693}, "sites": [["Ba", "2c", "1/3", "2/3", 0], ["Mg", "3f", 0.2005, 0, 0], ["Mg", "3g", 0.724, 0, 0.5], ["Ag", "3g", 0.3794, 0, 0.5]], "relaxed_in": "r²SCAN", "before_relaxation": {"source": "a calculated one from the Alexandria database", "space_group": "P-62m", "cell": {"a": 8.763, "c": 4.661}, "sites": [["Ba", "2c", "1/3", "2/3", 0], ["Mg", "3f", 0.1991, 0, 0], ["Mg", "3g", 0.7202, 0, 0.5], ["Ag", "3g", 0.3807, 0, 0.5]]}}, "values": {"formation_energy_eV_per_atom": -0.103, "energy_above_hull_meV_per_atom": 87, "cohesive_energy_eV_per_atom": 2.19, "band_gap_eV": 0.0, "states_at_fermi_level_per_eV_per_atom": 0.62, "unenhanced_sommerfeld_coefficient_mJ_per_K2_per_mol_of_atoms": 1.45, "density_g_per_cm3": 4.03, "volume_Å3_per_atom": 27.88, "magnetic_order": "none", "dimensions_of_bonding": 3, "is_polar": false, "nearest_neighbours_Å": {"Mg–Ag": 2.81, "Ba–Ag": 3.59}, "neighbours": {"Ba": "6 Ag at 3.59 Å and 9 Mg (3 at 3.61 and 6 at 3.95 Å)", "Mg1": "2 Ag at 2.81 Å, 6 Mg (2 at 3.02 and 4 at 3.18 Å) and 2 Ba at 3.61 Å", "Mg2": "3 Ag (2 at 2.95 and 1 at 2.99 Å), 4 Mg at 3.18 Å and 4 Ba at 3.95 Å", "Ag": "5 Mg (2 at 2.81, 2 at 2.95 and 1 at 2.99 Å) and 4 Ba at 3.59 Å"}, "lowest_mixture_of_other_formulas": [{"formula": "BaMg4Ag2", "space_group": "P4_2/mnm", "share_of_atoms": 0.636, "formation_energy_eV_per_atom": -0.191, "structure_is_from": "Alexandria"}, {"formula": "BaMg2Ag", "space_group": "Cmcm", "share_of_atoms": 0.364, "formation_energy_eV_per_atom": -0.19, "structure_is_from": "Alexandria"}], "energy_above_that_mixture_meV_per_atom": 87}, "notes_on_the_results": {"notes": ["No moments survive from a start with parallel spins. The first, coarse run had moments, which died in the relaxation."]}, "run_times": {"relaxation_and_ground_state": ["The learned potential PET-MAD, first guess at the structure, which DFT may not use (11 atoms): 13 s on 4 vCPUs (AMD EPYC).", "r²SCAN single point, 4 runs (11 atoms): from 14 s (128 k-points, light settings) to 41 s (45 k-points, spin-polarised) on 4 vCPUs (Intel Xeon), summing to 2.0 min.", "r²SCAN relaxation, 2 runs (11 atoms, 200 k-points, spin-polarised, 5 steps): 22 to 26 s each on 16 vCPUs (AMD EPYC).", "r²SCAN single point with band energies (11 atoms, 225 k-points, bands at 88 k-points): 12 s on 16 vCPUs (AMD EPYC).", "Together these used 25 vCPU-minutes."]}}